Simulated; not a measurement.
{"conductor": "NbSi2 (C40)", "space_group": "P6_222 (180)", "shape": "a free-standing wire along [2-1-10]", "atoms_in_the_bare_cut's_repeat": "Nb3Si6", "nominal_diameter_nm_at_r²SCAN's_lattice": 0.59, "series": ["The wires of NbSi2 (C40) along [2-1-10]"], "about": "The ballistic conductance counts the channels that are open along the current, with the atoms at rest. It's the most that this perfect periodic structure could pass, with ideal contacts, and isn't a resistivity: a real line conducts far less once it's longer than a mean free path, and roughness can scatter its surface's states most.", "method": "Plane-wave PAW DFT in VASP, in r²SCAN, PBEsol, RPBE and PBEsol+SOC, at 450 eV, with the datasets Si and Nb_pv, about 11 Å of vacuum and no dipole correction. The structure is r²SCAN's, and in PBEsol and RPBE it's scaled evenly to that method's own bulk volume, without being relaxed again. PBEsol+SOC adds spin–orbit coupling to PBEsol's converged potential, without further self-consistency. The self-consistent run, which gives the work function, has a Gaussian smearing of 0.06 eV, and k-points that span 60 Å or more. In its fixed potential we took the bands and their slopes at 53 k-points in r²SCAN, on a mesh that is 4 times as fine near the Fermi level. Our own script then continued each level linearly across its cell of that mesh, found the chemical potential at 300 K, and averaged the number of open channels over the electrons' energies. The bulk's values are calculated likewise, along the same direction. The nominal diameter and cross-section are those of a cylinder that holds the conductor's atoms at the bulk's mean volume for an atom. The excess energy is at 0 K, over as much of the bulk crystal as its atoms make. 1 fΩ m² is 10⁻¹⁵ Ω m², and one quantum is 77.5 µS.", "structure_found_by": "Of the round cuts of about this diameter through the crystal, we took the one that breaks the fewest bonds for its girth and keeps near the formula, by a count of bonds and not by DFT. It keeps r²SCAN's bulk lattice along its axis, in the shortest repeat. PBEsol relaxed all its atoms, both as cut and from a shaken start with no symmetry. The shaken one ended no lower, to within 5 meV, so r²SCAN then relaxed the other. Longer repeats and other packings weren't searched, so it needn't be the lowest form, and a real wire might reconstruct or break up. r²SCAN's relaxation has 0.1 eV of smearing, and k-points that span 80 Å or more. With those it also tried a start with parallel moments and one with mixed signs. No moment of 0.1 μB stayed that lowers the cell by 3 meV. r²SCAN's final run at that structure had no spin and a conductance along [2-1-10] of 0.754 per fΩ m². Another start ended 4 meV lower, with a largest moment of 0.15 μB and a conductance along [2-1-10] of 0.593 per fΩ m². On k-points that span 150 Å, a new start gained 6.9 meV at best. We then relaxed it once more, from that other start, with those k-points and the final run's smearing, and with each stage taking the last one's density. It then lay 7 meV below the first of those two states. The results are all at this last structure, where the other methods start from its moments, and take a start from larger ones only if it ends over 3 meV lower. Another magnetic order may be lower still.", "tests": "Our sums gave free electrons' exact conductance within 1% in one, two and three dimensions, but they can miscount at a node or a small gap, usually upwards, unless the mesh there is very fine. Several metals' bulk conductances are within about 1% of those that a second code, our DFT code, gave by another method, and CoSi's and CuAl2's within 3%. A finer mesh moved most tested bulks' by at most about 1%. In six wires, of Cu, Ru, Mo, NiAl, CoSi and NbAs, a cutoff of 600 eV, 5 Å more vacuum or denser k-points in the self-consistent run moved r²SCAN's conductance by at most 1.3%, its excess energy by 0.2% and its work function by 0.09 eV (2%). Two other settings matter more. ", "lab_check": "The conductance hasn't been checked against measurements. The work functions missed our check, on 24 clean faces of ten elements, in films of 1.5 nm or more, against Derry, Kern and Worth's recommended values (as arXiv:1902.07811 quotes them). On average r²SCAN's were 0.28 eV (5.9%) off, PBEsol's 0.20 eV (4.2%) and RPBE's 0.41 eV (8.7%), mostly too low, where our mark was 5%. Their changes between faces were 38 to 43% off, against a mark of 35%, though about 89% had the right sign.", "doubts": ["Some of these results are doubtful; see the notes after them."], "results": {"r²SCAN": {"ballistic_conductance_along": {"[2-1-10]": {"in_quanta_of_2e2_over_h": 2.09, "per_area_of_the_cross_section_per_fOhm_m2": 0.59, "the_bulk's_per_fOhm_m2": 0.358, "over_the_bulk's": 1.65, "quanta_with_the_chemical_potential_shifted_by_eV": {"-0.2": 1.65, "-0.1": 2.02, "+0.1": 2.36, "+0.2": 1.17}, "percent_in_the_up_spin": 51, "conductivity_over_the_bulk's_if_all_states_had_one_lifetime": 1.82}}, "density_of_states_at_the_chemical_potential_per_eV_and_atom_of_the_conductor": 0.408, "the_bulk's_density_of_states": 0.327, "work_function_eV": 4.14, "excess_energy_eV_per_atom": 1.286, "excess_energy_per_nominal_surface_J_m2": 2.08, "moments_in_the_atoms'_spheres_muB": {"least": -0.04, "most": 0.15, "sum": 0.26}}, "PBEsol": {"lengths_scaled_by": 0.9958, "ballistic_conductance_along": {"[2-1-10]": {"in_quanta_of_2e2_over_h": 2.96, "per_area_of_the_cross_section_per_fOhm_m2": 0.844, "the_bulk's_per_fOhm_m2": 0.36, "over_the_bulk's": 2.34, "quanta_with_the_chemical_potential_shifted_by_eV": {"-0.2": 1.33, "-0.1": 1.98, "+0.1": 2.05, "+0.2": 1.07}, "conductivity_over_the_bulk's_if_all_states_had_one_lifetime": 2.04}}, "density_of_states_at_the_chemical_potential_per_eV_and_atom_of_the_conductor": 0.862, "the_bulk's_density_of_states": 0.353, "work_function_eV": 4.17, "excess_energy_eV_per_atom": 1.419, "excess_energy_per_nominal_surface_J_m2": 2.31, "moments_in_the_atoms'_spheres_muB": "none"}, "RPBE": {"lengths_scaled_by": 1.0076, "ballistic_conductance_along": {"[2-1-10]": {"in_quanta_of_2e2_over_h": 2.78, "per_area_of_the_cross_section_per_fOhm_m2": 0.774, "the_bulk's_per_fOhm_m2": 0.354, "over_the_bulk's": 2.19, "quanta_with_the_chemical_potential_shifted_by_eV": {"-0.2": 1.6, "-0.1": 2.0, "+0.1": 1.97, "+0.2": 0.908}, "conductivity_over_the_bulk's_if_all_states_had_one_lifetime": 1.88}}, "density_of_states_at_the_chemical_potential_per_eV_and_atom_of_the_conductor": 0.869, "the_bulk's_density_of_states": 0.365, "work_function_eV": 4.03, "excess_energy_eV_per_atom": 1.144, "excess_energy_per_nominal_surface_J_m2": 1.82, "moments_in_the_atoms'_spheres_muB": "none"}, "PBEsol+SOC": {"lengths_scaled_by": 0.9958, "ballistic_conductance_along": {"[2-1-10]": {"in_quanta_of_2e2_over_h": 2.93, "per_area_of_the_cross_section_per_fOhm_m2": 0.835, "the_bulk's_per_fOhm_m2": 0.36, "over_the_bulk's": 2.32, "quanta_with_the_chemical_potential_shifted_by_eV": {"-0.2": 1.31, "-0.1": 1.98, "+0.1": 2.04, "+0.2": 1.16}, "conductivity_over_the_bulk's_if_all_states_had_one_lifetime": 2.02}}, "density_of_states_at_the_chemical_potential_per_eV_and_atom_of_the_conductor": 0.85, "the_bulk's_density_of_states": 0.354}}, "agreement_on_the_conductance_per_area": {"[2-1-10]": {"range_across_methods_as_percent_of_their_mean": 33, "it_is": "above the bulk's in every method"}}, "inside_the_wire": {"about": "In r²SCAN. The shares of the conductance along [2-1-10] weigh each state by its projections on the atoms' spheres, which favour d orbitals.", "a_bond_joins_atoms_of_the_ideal_cut_within_A": 3.14, "percent_of_the_bulk's_bonds_lost": 40, "mean_change_in_a_bond's_length_percent": -0.7, "widest_distance_across_between_nuclei_A": 5.4, "percent_of_atoms_that_lost_a_bond": 100, "percent_of_the_conductance_on_those": 100}, "structure_in_r²SCAN": {"repeat_A": [[4.8062, 0.0, 0.0]], "currents'_directions": {"[2-1-10]": [1.0, 0.0, 0.0]}, "atoms_A": [["Si", 1.525, 4.381, 6.226], ["Si", -0.025, 4.357, 8.755], ["Nb", 2.408, 3.548, 8.605], ["Si", 3.963, 3.266, 6.344], ["Nb", 3.775, 5.818, 6.895], ["Si", -0.348, 1.938, 8.341], ["Si", 1.411, 6.099, 8.128], ["Nb", 1.633, 1.971, 6.772], ["Si", 1.339, 6.648, 5.796]], "their_moments_muB": [0.0, 0.01, -0.04, 0.0, 0.12, 0.0, 0.01, 0.15, 0.01]}, "notes_on_the_results": {"doubts": ["An atom moved by 1.1 Å from the ideal cut, so this has partly rebuilt itself, and may no longer have the named faces or the crystal's packing.", "It has moments in r²SCAN, unlike the bulk in these runs. r²SCAN tends to overestimate a metal's moments, so they may be too large or spurious.", "The methods differ by over half on the largest moment, which is part of their spread.", "In r²SCAN two starts ended in different states of the spins, and this is the lowest that we found."]}, "run_times": ["r²SCAN relaxation of a bulk crystal, in VASP, 2 runs (9 atoms): 94 to 308 s each on 16 vCPUs (AMD EPYC).", "r²SCAN bands of a bulk crystal, in VASP (9 atoms): 323 s on 32 vCPUs (AMD EPYC).", "PBEsol relaxation of a bulk crystal, in VASP, 2 runs (9 atoms): 70 to 167 s each on 16 vCPUs (AMD EPYC).", "PBEsol bands of a bulk crystal, in VASP (9 atoms): 148 s on 32 vCPUs (AMD EPYC).", "RPBE relaxation of a bulk crystal, in VASP, 2 runs (9 atoms): 39 to 211 s each on 16 vCPUs (AMD EPYC).", "RPBE bands of a bulk crystal, in VASP (9 atoms): 191 s on 32 vCPUs (Intel Xeon).", "PBEsol bands with spin–orbit coupling of a bulk crystal, in VASP (9 atoms): 907 s on 32 vCPUs (AMD EPYC).", "PBEsol relaxation of a wire, in VASP, which ended unfinished, 2 runs (9 atoms): 480 to 516 s each on 16 vCPUs (AMD EPYC).", "PBEsol relaxation of a wire, in VASP, 2 runs (9 atoms): 81 to 97 s each on 16 vCPUs (AMD EPYC, Intel Xeon).", "r²SCAN relaxation of a wire, in VASP (9 atoms): 418 s on 16 vCPUs (AMD EPYC).", "r²SCAN single point of a wire, in VASP, 7 runs (9 atoms): 178 to 1,490 s each on 16 vCPUs (AMD EPYC, Intel Xeon).", "r²SCAN bands of a wire, in VASP, 2 runs (9 atoms): 686 to 2,034 s each on 16 vCPUs (AMD EPYC).", "r²SCAN single point of a bulk crystal, in VASP (9 atoms): 453 s on 16 vCPUs (AMD EPYC).", "PBEsol bands of a wire, in VASP, 2 runs (9 atoms): 323 to 953 s each on 16 vCPUs (AMD EPYC, Intel Xeon).", "PBEsol single point of a bulk crystal, in VASP (9 atoms): 187 s on 16 vCPUs (AMD EPYC).", "RPBE bands of a wire, in VASP, 2 runs (9 atoms): 348 to 958 s each on 16 vCPUs (AMD EPYC, Intel Xeon).", "RPBE single point of a bulk crystal, in VASP (9 atoms): 201 s on 16 vCPUs (AMD EPYC).", "PBEsol bands with spin–orbit coupling of a wire, in VASP, 2 runs (9 atoms): 1,281 to 1,466 s each on 16 vCPUs (AMD EPYC).", "r²SCAN relaxation and then bands of a wire, in VASP (9 atoms): 2,521 s on 16 vCPUs (Intel Xeon).", "PBEsol single point of a wire, in VASP (9 atoms): 187 s on 16 vCPUs (AMD EPYC).", "RPBE single point of a wire, in VASP (9 atoms): 120 s on 16 vCPUs (AMD EPYC)."]}